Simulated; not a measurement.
{"material": "amorphous Sn₅₂Zn₃₂W₁₆ oxide", "nominal_atomic_percent": {"O": 64.79, "Sn": 18.31, "W": 5.63, "Zn": 11.27}, "how_its_cells_were_made": "The learned potential PET-MAD-S 1.6 cooled 6 melts of about 100 atoms (starting temperature 3100 to 3500 K) at 68 to 78 K/ps, with its pressure corrected to DFT's, to 45% of their starting temperature, and then to 300 K in a few ps. VASP, in r²SCAN+rVV10 without spin, then relaxed each glass's atoms and volume at 0 K. Springs kept the hot anions from pairing. So fast a quench leaves more disorder than a real glass has, and the composition may really crystallise or unmix.", "cell": "Number 6 of 6. One cell's values scatter about the glass's.", "atoms_in_the_cell": {"O": 65, "Sn": 18, "W": 6, "Zn": 11}, "structure": {"method": "A learned potential's quench, last relaxed in r²SCAN+rVV10 by our DFT code.", "cubic_cell_side_angstrom": 11.164, "positions_angstrom": {"O": [[10.36, 5.22, 9.21], [0.96, 6.6, 7.77], [4.93, 2.07, 3.73], [5.88, 10.86, 4.01], [11.1, 6.75, 2.81], [7.24, 9.3, 8.84], [9.32, 3.48, 1.65], [8.07, 4.29, 10.14], [2.2, 1.3, 2.97], [2.82, 8.78, 6.73], [7.53, 7.45, 10.99], [6.55, 5.07, 1.51], [0.36, 8.39, 5.48], [7.31, 3.69, 3.58], [8.92, 1.32, 7.86], [9.55, 9.32, 0.97], [9.45, 9.45, 6.86], [2.0, 7.42, 10.82], [9.28, 4.07, 6.98], [2.84, 3.41, 5.58], [2.61, 1.02, 8.62], [11.14, 1.23, 1.65], [5.74, 2.77, 0.46], [4.52, 6.83, 7.81], [5.32, 0.65, 9.97], [8.44, 8.7, 3.85], [7.16, 2.4, 5.93], [4.66, 8.35, 4.55], [8.09, 1.66, 10.74], [6.09, 7.3, 2.64], [9.55, 7.98, 9.21], [9.78, 10.75, 9.86], [10.89, 2.21, 9.79], [6.68, 8.49, 6.19], [7.44, 1.46, 2.09], [2.34, 2.28, 11.02], [2.54, 0.2, 6.08], [7.49, 6.3, 8.33], [3.29, 10.02, 9.98], [0.89, 4.48, 0.66], [0.35, 3.63, 3.15], [7.19, 5.74, 5.37], [3.59, 8.48, 1.83], [1.0, 9.94, 8.08], [5.6, 5.57, 10.2], [4.02, 6.0, 1.2], [4.62, 10.1, 7.76], [8.57, 6.11, 2.98], [3.08, 3.8, 2.34], [5.56, 4.14, 7.75], [4.41, 0.19, 1.36], [1.56, 9.97, 0.82], [9.74, 6.4, 0.63], [6.85, 10.13, 0.13], [3.11, 4.71, 9.42], [8.85, 1.16, 4.3], [5.04, 5.28, 3.82], [0.91, 3.78, 7.76], [2.57, 10.09, 3.6], [4.79, 8.27, 10.73], [11.04, 1.89, 5.73], [10.8, 9.67, 3.27], [2.43, 6.86, 4.21], [9.76, 6.77, 6.9], [0.14, 5.02, 5.55]], "Sn": [[1.53, 2.74, 1.63], [11.1, 8.33, 7.45], [6.2, 0.8, 0.64], [9.56, 7.98, 2.36], [5.48, 9.86, 9.63], [4.05, 6.94, 3.17], [7.59, 3.52, 0.68], [5.84, 6.85, 0.64], [1.03, 3.31, 5.06], [4.01, 0.31, 3.32], [0.97, 10.86, 2.53], [9.13, 2.24, 6.07], [4.75, 8.39, 6.54], [8.14, 7.99, 7.44], [6.83, 1.56, 4.11], [10.55, 5.05, 1.87], [8.51, 9.23, 10.51], [8.76, 6.12, 10.01]], "W": [[4.67, 5.29, 8.73], [9.43, 1.29, 9.57], [2.86, 8.84, 0.23], [2.64, 10.65, 7.63], [7.0, 5.43, 3.64], [10.95, 5.17, 7.52]], "Zn": [[6.56, 8.97, 4.09], [3.93, 3.69, 4.12], [2.38, 5.52, 0.07], [9.84, 9.51, 4.95], [0.55, 6.63, 4.63], [2.19, 8.75, 4.88], [4.66, 4.04, 1.37], [9.49, 1.68, 2.52], [7.42, 4.71, 7.09], [3.46, 0.87, 10.56], [1.64, 2.76, 9.25]]}}, "density": {"method": "The volume that VASP's r²SCAN+rVV10 gave after the learned potential's quench.", "known_error": "It was 4% from the measured density (root mean square) in 45 oxide glasses and dense films.", "g_per_cm3": 5.97}, "thermal_conductivity": {"method": "Calculated by the harmonic theory of Allen and Feldman, in r²SCAN+rVV10 without spin, by our plane-wave PAW DFT code. That relaxed the cell's atoms again at its volume, to 0.003 eV/Å, and found its force constants by perturbation theory, at 500 eV and Γ. They were interpolated to 4×4×4 wavevectors, with the long-ranged forces of the Born charges. A mode's diffusivity sums its couplings to the others by the heat flux, and we gave that sum's delta function a Gaussian's standard deviation of 1 meV, which is four spacings of the lower half of the modes. The modes have Bose–Einstein statistics, and the structure is frozen at every temperature. Anharmonicity, the long free paths of sound waves, any electrons' heat and a film's interfaces are left out.", "known_error": "It usually reads low, and it failed its check on films. For about 55 bulk oxide glasses at room temperature, it gave a median 0.8 of the measured value, and 0.65 to 1.1 for eight in ten. About a quarter of those were measured as diffusivities, which we multiplied by our own heat capacities. For 19 oxide and nitride films the median was 0.8 too, but that range was 0.5 to 1.6, and it predicted the changes between one laboratory's films no better than assuming none. In–Zn and In–Ga–Zn oxides read 0.45 to 0.75, and no oxide of Hf or Zr could be checked. Other temperatures are nearly unchecked, and the cold values can be much lower still, as Si₃N₄'s was at 100 K.", "at_300_k_w_per_m_k": 0.578, "along_x_y_and_z_at_300_k_w_per_m_k": [0.63, 0.562, 0.542], "by_temperature_w_per_m_k": {"100 K": 0.34, "150 K": 0.436, "200 K": 0.501, "250 K": 0.546, "300 K": 0.578, "400 K": 0.618, "500 K": 0.641, "600 K": 0.654}}, "dielectric_response": {"method": "Perturbation theory in r²SCAN+rVV10 by our DFT code, on a shifted 2×2×2 mesh, with the ions' part from the harmonic modes at Γ. One soft mode can dominate that part in a cell.", "known_error": "These weren't themselves checked against measurements. In 356 oxide cells both constants were a median 2% above those of a method in VASP, whose static constant erred by about 25% against measured oxides. That one was 1.6 to 1.8 times too high for five of nine films with much La or Zr, and only 0.4 to 0.6 of the four highest measured constants, those of Nb₂O₅, SrTa₂O₆, LaLuO₃ and a bismuth borate.", "electronic_dielectric_constant": 3.83, "static_dielectric_constant": 11.4, "mean_born_charges_e": {"O": -1.95, "Sn": 3.98, "W": 5.04, "Zn": 2.26}}, "run_times": ["r²SCAN+rVV10 relaxation, perturbation theory with a field and Allen–Feldman sums in our DFT code (100 atoms): 686 s on 16 vCPUs (AMD EPYC)."]}